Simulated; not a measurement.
{"formula": "Rb2Si2S5", "space_group": "C2/c", "property": "electric field gradients and quadrupole couplings", "method": {"name": "r²SCAN+rVV10", "program": "dft", "known_error": "In our tests on 74 crystals, 83 quadrupole couplings of various elements lay typically 10% from the measured ones, and within 25% four times in five, though small ones can be far off."}, "notes": ["The gradients are for atoms at rest. Vzz is the tensor's principal value of largest size. A coupling is the size of eQVzz/h, for the isotope's tabulated quadrupole moment Q (Stone, IAEA, INDC(NDS)-0833, 2021). A site's number counts its element's sites in the structure's order.", "The remaining notes are on the crystal's structure and ground state.", "The gap in r²SCAN+rVV10 is typically 20 to 30% too narrow, by our tests."], "caution": "Some of these results are doubtful; see the notes after them.", "structure": {"cell": {"a": 15.058, "b": 15.126, "c": 9.01, "beta": 106.72}, "sites": [["Rb", "8f", 0.1345, 0.071, 0.1381], ["Rb", "8f", 0.1547, 0.3635, 0.3743], ["Si", "8f", 0.0646, 0.2054, 0.6181], ["Si", "8f", 0.1057, 0.3718, 0.9005], ["S", "4e", 0, 0.5464, 0.25], ["S", "4e", 0, 0.8797, 0.25], ["S", "8f", 0.0423, 0.2856, 0.0324], ["S", "8f", 0.117, 0.1298, 0.4764], ["S", "8f", 0.1699, 0.2876, 0.7649], ["S", "8f", 0.2046, 0.4454, 0.0505]], "relaxed_in": "r²SCAN+rVV10", "starting_structure": "a calculated one from the Materials Cloud three-dimensional crystals database, as copied in the data set Massive Atomic Diversity"}, "values": {"sites": {"Rb1": {"Vzz_1e21_V_per_m2": -3.7, "asymmetry": 0.32, "Vzz_axis": "at 27° to its shortest bond (to S)", "isotope": "87Rb", "quadrupole_coupling_size_MHz": 12.0, "highest_NQR_line_MHz": 6.08}, "Rb2": {"Vzz_1e21_V_per_m2": -2.11, "asymmetry": 0.98, "isotope": "87Rb", "quadrupole_coupling_size_MHz": 6.81, "highest_NQR_line_MHz": 3.92}, "Si1": {"Vzz_1e21_V_per_m2": -2.96, "asymmetry": 0.22}, "Si2": {"Vzz_1e21_V_per_m2": -3.47, "asymmetry": 0.13}, "S1": {"Vzz_1e21_V_per_m2": -13.7, "asymmetry": 0.64, "isotope": "33S", "quadrupole_coupling_size_MHz": 23.1, "highest_NQR_line_MHz": 12.3}, "S2": {"Vzz_1e21_V_per_m2": -12.9, "asymmetry": 0.55, "isotope": "33S", "quadrupole_coupling_size_MHz": 21.7, "highest_NQR_line_MHz": 11.4}, "S3": {"Vzz_1e21_V_per_m2": -12.2, "asymmetry": 0.66, "isotope": "33S", "quadrupole_coupling_size_MHz": 20.4, "highest_NQR_line_MHz": 10.9}, "S4": {"Vzz_1e21_V_per_m2": 11.3, "asymmetry": 0.16, "isotope": "33S", "quadrupole_coupling_size_MHz": 18.9, "highest_NQR_line_MHz": 9.51}, "S5": {"Vzz_1e21_V_per_m2": -13.3, "asymmetry": 0.6, "isotope": "33S", "quadrupole_coupling_size_MHz": 22.4, "highest_NQR_line_MHz": 11.8}, "S6": {"Vzz_1e21_V_per_m2": 12.4, "asymmetry": 0.1, "isotope": "33S", "quadrupole_coupling_size_MHz": 20.7, "highest_NQR_line_MHz": 10.4}}}, "ground_state": {"method": "r²SCAN+rVV10", "program": "dft", "energy_above_hull_meV_per_atom": 0, "magnetic_order": "none"}, "notes_on_the_results": {"notes": ["Where the asymmetry is near 1, Vzz's sign and axis say little."]}, "run_times": {"this_property": ["r²SCAN+rVV10 single point with electric field gradients (36 atoms, 48 k-points): 21 s on 16 vCPUs (AMD EPYC)."]}}